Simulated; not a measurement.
{"formula": "Tl2ZrS3", "space_group": "P2_1/m", "property": "band gap under pressure", "method": {"name": "r²SCAN+rVV10, from cells of slightly less and more volume with the shape and atoms relaxed, at 0 K", "program": "dft", "known_error": "In our tests of r²SCAN on nine mostly stiff crystals without moments, the gap's dE/d ln V was on average 1.0 eV from the measured one and its dE/dP 7 meV per GPa, though a soft crystal's error per GPa can be many times that."}, "notes": ["The slopes leave out spin–orbit coupling, which can change them.", "The remaining notes are on the crystal's structure and ground state.", "Without spin–orbit coupling, a narrow gap in r²SCAN+rVV10 of a compound of Sb, Te, Hg or Tl can be too wide as well as too narrow."], "values": {"gap_slope_with_pressure_meV_per_GPa": -110, "gap_slope_with_log_volume_eV": 4.06, "least_direct_gap_slope_with_log_volume_eV": 4.18, "hydrostatic_bulk_modulus_GPa": 37.0}, "structure": {"cell": {"a": 7.897, "b": 3.77, "c": 10.273, "beta": 97.35}, "sites": [["Tl", "2e", 0.0628, 0.25, 0.1609], ["Tl", "2e", 0.7508, 0.25, 0.5032], ["Zr", "2e", 0.4118, 0.25, 0.8353], ["S", "2e", 0.1358, 0.25, 0.6916], ["S", "2e", 0.456, 0.25, 0.2873], ["S", "2e", 0.6896, 0.25, 0.0154]], "relaxed_in": "r²SCAN+rVV10", "starting_structure": "a measured one from the Crystallography Open Database"}, "ground_state": {"method": "r²SCAN+rVV10", "program": "dft", "energy_above_hull_meV_per_atom": 0, "band_gap_eV": 1.02, "band_gap_with_spin_orbit_eV": 1.01, "magnetic_order": "none"}, "notes_on_the_results": {"notes": ["With 2% less and more volume (steps of 0.02 in ln V), and the shape and atoms relaxed, the pressure changes by +0.80 and −0.68 GPa, which is a bulk modulus of 37.0 GPa. Each 1% of volume changes a by 0.26%, b by 0.25% and c by 0.49%, and the angles too.", "The r²SCAN+rVV10 gap changes by −84 meV when squeezed and by +78 meV when stretched, so dE/d ln V is 4.06 eV and dE/dP is −109.8 meV per GPa.", "The least direct gap changes by −87 meV when squeezed and by +80 meV when stretched, so its dE/d ln V is 4.18 eV and its dE/dP is −112.9 meV per GPa."]}, "run_times": {"this_property": ["r²SCAN+rVV10 relaxation in a fixed cell, 9 runs (12 atoms, 120 k-points): from 10 s (4 steps) to 25 s (6 steps) on 16 vCPUs (AMD EPYC), summing to 2.9 min.", "r²SCAN+rVV10 single point with band energies, 3 runs (12 atoms, 30 k-points): from 9 s (bands at 43 k-points) to 10 s (bands at 63 k-points) on 16 vCPUs (AMD EPYC), summing to 28 s.", "Together these used 54 vCPU-minutes."]}}